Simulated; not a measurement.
{"formula": "C15H11AgCl3N5O3", "space_group": "P-1", "property": "effective masses", "method": {"name": "r²SCAN+rVV10 without spin–orbit coupling or phonons, as the bare bands' conductivity masses, averaged over each edge's carriers at 300 K", "program": "The DFT code and BoltzTraP2 26.3.1"}, "notes": ["A carrier's mass is the harmonic mean over directions.", "The distance to the next band is the least at one k-point, among the states within 0.1 eV of the edge.", "A density-of-states mass gives the effective density of states at 300 K, and can lie under the conductivity mass where a band isn't parabolic.", "Values are capped at 50 mₑ. A heavier mass is only rough, and the interpolation's noise can make it far too light.", "Coordinates of k are in the reciprocal axes of the conventional cell.", "The remaining notes are on the crystal's structure and ground state.", "r²SCAN+rVV10 puts Cu's and Ag's filled d levels too high, so such a compound's gap is typically 0.6 to 1.1 eV too narrow, and can close."], "caution": "Some of these results are doubtful; see the notes after them.", "structure": {"cell": {"a": 8.099, "b": 9.499, "c": 12.378, "alpha": 79.38, "beta": 83.81, "gamma": 64.53}, "sites": [["Ag", "2i", 0.0816, 0.2972, 0.4549], ["C", "2i", 0.1177, 0.7642, 0.3223], ["C", "2i", 0.1592, 0.2279, 0.0136], ["C", "2i", 0.2173, 0.739, 0.2236], ["C", "2i", 0.2242, 0.4836, 0.2621], ["C", "2i", 0.2783, 0.5916, 0.1925], ["C", "2i", 0.3495, 0.9404, 0.4392], ["C", "2i", 0.3623, 0.6525, 0.996], ["C", "2i", 0.3692, 0.1743, 0.6578], ["C", "2i", 0.3916, 0.5457, 0.0938], ["C", "2i", 0.3843, 0.0207, 0.6878], ["C", "2i", 0.422, 0.623, 0.5612], ["C", "2i", 0.4207, 0.4781, 0.6036], ["C", "2i", 0.4696, 0.6072, 0.903], ["C", "2i", 0.4955, 0.8027, 0.4118], ["C", "2i", 0.5003, 0.6472, 0.4569], ["O", "2i", 0.0397, 0.6861, 0.7437], ["O", "2i", 0.0428, 0.8833, 0.6238], ["O", "2i", 0.0743, 0.8771, 0.7974], ["N", "2i", 0.0526, 0.8153, 0.7224], ["N", "2i", 0.0776, 0.6538, 0.3872], ["N", "2i", 0.1282, 0.5136, 0.3552], ["N", "2i", 0.3411, 0.0844, 0.4057], ["N", "2i", 0.4765, 0.1051, 0.3438], ["H", "2i", 0.0351, 0.2782, 0.0636], ["H", "2i", 0.0667, 0.877, 0.3515], ["H", "2i", 0.2473, 0.8329, 0.1747], ["H", "2i", 0.2342, 0.9351, 0.4902], ["H", "2i", 0.2526, 0.7699, 0.992], ["H", "2i", 0.2582, 0.3679, 0.2419], ["H", "2i", 0.2522, 0.2722, 0.6859], ["H", "2i", 0.2786, -0.0046, 0.7375], ["H", "2i", 0.3667, 0.7175, 0.61], ["H", "2i", 0.3616, 0.4619, 0.6853], ["H", "2i", 0.4438, 0.69, 0.8269], ["Cl", "2i", 0.1358, 0.0949, 0.9398], ["Cl", "2i", 0.189, 0.3821, 0.9212], ["Cl", "2i", 0.3423, 0.1259, 0.1047]], "relaxed_in": "r²SCAN+rVV10", "starting_structure": "a measured one from the Crystallography Open Database"}, "values": {"electron_mass_mₑ": 4.7, "electron_masses_by_direction_mₑ": {"at 17° from c": 2.5, "at 8° from a": 7.4, "at 18° from the normal to the ac plane": 10}, "electron_mass_within_layers_mₑ": 4.5, "electron_density_of_states_mass_mₑ": 4.4, "effective_density_of_conduction_states_at_300_K_per_cm3": 2.3e+20, "conduction_bottom_at": "zone-boundary point k = (0, 0.5, 0)", "distance_to_the_next_conduction_band_eV": 0.03, "hole_mass_mₑ": "over 50", "hole_masses_by_direction_mₑ": {"at 2° from [1−10]": 22, "at 8° from c": "over 50", "at 18° from [110]": "over 50"}, "hole_mass_within_layers_mₑ": 47, "hole_density_of_states_mass_mₑ": 13, "effective_density_of_valence_states_at_300_K_per_cm3": 1.2e+21, "valence_top_at": "zone-boundary point k = (0, 0.5, 0.5)", "distance_to_the_next_valence_band_eV": 0.3}, "ground_state": {"method": "r²SCAN+rVV10", "program": "dft", "energy_above_hull_meV_per_atom": 462, "magnetic_order": "none"}, "notes_on_the_results": {"notes": ["The valence band comes within 0.02 eV of its top at the zone-boundary point k = (0, 0.5, 0) too.", "Holes, whose edge lies at the zone-boundary point k = (0, 0.5, 0.5): 21.9 mₑ at 2° from [1−10], 370 at 8° from c and 620 at 18° from [110], with a harmonic mean of 60. Within the layers the mass runs from 24.6 mₑ at 21° from the normal to the ac plane to 470 at 16° from [11−1], with a harmonic mean of 46.8, or 33.0 with the heavier counted as 50. Their band comes within 0.02 eV of that edge at the zone-boundary point k = (0, 0.5, 0), where the gap counts as direct. Their density-of-states mass, with all bands and valleys, is 13.1 mₑ. At the edge's own wavevector, the next band lies 0.38 eV lower. Among the states within 0.1 eV of the edge, that vertical distance falls to about 0.30 eV."], "on_the_method": {"known_error": "We have no test on bands as narrow as its electrons' and holes', whose masses depend strongly on the functional, and whose real carriers often hop as small polarons."}}, "run_times": {"this_property": ["r²SCAN+rVV10 single point with band energies, 5 runs (76 atoms, 18 k-points): from 31 s (bands at 38 k-points) to 1.8 min (bands at 320 k-points) on 16 vCPUs (AMD EPYC), summing to 5.9 min.", "BoltzTraP2, band interpolation and Boltzmann transport (76 atoms, 5 bands, 511 irreducible k-points): 4 s on 4 vCPUs (Intel Xeon).", "Together these used 95 vCPU-minutes."]}}